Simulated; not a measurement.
{"material": "amorphous Al₇₄Sr₁₅Zr₁₁ oxide", "nominal_atomic_percent": {"Al": 29.84, "O": 59.68, "Sr": 6.05, "Zr": 4.44}, "how_its_cells_were_made": "The learned potential PET-MAD-S 1.6 cooled 6 melts of about 100 atoms (starting temperature 3200 to 3700 K) at 71 to 80 K/ps, with its pressure corrected to DFT's, to 45% of their starting temperature, and then to 300 K in a few ps. VASP, in r²SCAN+rVV10 without spin, then relaxed each glass's atoms and volume at 0 K. Springs kept the hot anions from pairing. So fast a quench leaves more disorder than a real glass has, and the composition may really crystallise or unmix.", "cell": "Number 2 of 6. One cell's values scatter about the glass's.", "atoms_in_the_cell": {"Al": 30, "O": 61, "Sr": 6, "Zr": 5}, "structure": {"method": "A learned potential's quench, last relaxed in r²SCAN+rVV10 by our DFT code.", "cubic_cell_side_angstrom": 10.704, "positions_angstrom": {"Al": [[1.68, 5.02, 1.15], [8.01, 9.34, 8.16], [8.39, 4.95, 4.52], [4.67, 6.0, 7.74], [6.95, 10.51, 3.14], [8.55, 2.27, 3.25], [1.32, 2.07, 6.58], [5.09, 5.81, 4.51], [3.21, 9.4, 0.24], [7.47, 1.5, 0.72], [2.79, 7.98, 8.03], [8.76, 7.78, 3.52], [2.15, 10.0, 5.78], [0.97, 2.84, 3.43], [10.0, 3.87, 6.42], [0.22, 5.6, 3.51], [3.57, 0.45, 2.9], [4.67, 1.18, 9.8], [3.65, 3.31, 4.49], [1.93, 2.01, 0.53], [0.14, 7.91, 5.8], [6.27, 9.52, 0.25], [10.38, 7.29, 8.86], [4.15, 6.61, 10.65], [10.24, 7.57, 0.99], [4.92, 2.93, 7.47], [2.01, 5.59, 5.94], [5.98, 2.57, 4.3], [5.66, 8.25, 2.69], [7.75, 4.6, 8.0]], "O": [[3.61, 2.08, 0.11], [3.34, 5.02, 5.0], [8.68, 0.51, 3.33], [2.01, 2.62, 4.94], [8.86, 6.66, 0.5], [9.17, 7.83, 5.28], [2.6, 10.18, 1.68], [10.35, 2.13, 6.06], [6.51, 0.88, 4.48], [3.01, 5.27, 0.07], [9.19, 6.05, 3.24], [4.51, 1.36, 8.11], [1.51, 0.35, 7.04], [0.7, 6.39, 1.73], [4.25, 7.25, 8.98], [7.24, 8.72, 3.48], [10.11, 2.66, 2.63], [1.0, 0.76, 10.37], [2.72, 6.28, 7.42], [0.87, 4.63, 6.86], [5.2, 6.55, 6.15], [7.39, 0.39, 7.71], [7.13, 8.91, 9.6], [8.54, 5.15, 6.4], [7.0, 6.1, 4.51], [0.69, 9.36, 5.04], [1.18, 3.6, 0.17], [4.1, 4.34, 8.14], [1.54, 4.46, 2.87], [9.93, 8.54, 2.41], [0.7, 8.0, 7.53], [5.13, 9.97, 2.75], [1.82, 1.76, 2.3], [8.9, 1.68, 10.48], [6.21, 7.99, 1.05], [0.41, 5.78, 9.39], [10.66, 8.49, 10.22], [5.62, 5.72, 0.16], [1.03, 6.64, 4.84], [7.09, 8.92, 6.66], [2.43, 9.17, 9.34], [4.61, 7.11, 3.43], [7.19, 10.6, 1.29], [9.2, 3.39, 8.0], [3.23, 8.93, 6.64], [7.73, 3.27, 4.46], [4.73, 10.22, 10.43], [5.25, 4.2, 3.73], [7.35, 2.65, 1.98], [1.77, 2.69, 8.17], [4.81, 2.68, 5.74], [6.53, 6.02, 8.08], [3.1, 10.52, 4.47], [4.34, 2.05, 3.25], [10.2, 4.36, 4.64], [9.62, 10.13, 8.14], [7.85, 4.76, 9.74], [6.64, 3.24, 7.71], [3.43, 7.83, 0.93], [6.29, 1.84, 10.17], [8.72, 7.46, 8.23]], "Sr": [[9.5, 4.15, 0.47], [10.55, 0.11, 1.78], [5.13, 3.68, 1.25], [5.21, 10.51, 6.3], [9.12, 0.05, 5.69], [2.44, 8.18, 3.17]], "Zr": [[1.94, 4.5, 8.81], [7.95, 1.94, 8.68], [0.74, 10.25, 8.87], [7.29, 7.01, 6.37], [7.21, 6.71, 10.12]]}}, "density": {"method": "The volume that VASP's r²SCAN+rVV10 gave after the learned potential's quench.", "known_error": "It was 4% from the measured density (root mean square) in 45 oxide glasses and dense films.", "g_per_cm3": 3.75}, "thermal_conductivity": {"method": "Calculated by the harmonic theory of Allen and Feldman, in r²SCAN+rVV10 without spin, by our plane-wave PAW DFT code. That relaxed the cell's atoms again at its volume, to 0.003 eV/Å, and found its force constants by perturbation theory, at 500 eV and Γ. They were interpolated to 4×4×4 wavevectors, with the long-ranged forces of the Born charges. A mode's diffusivity sums its couplings to the others by the heat flux, and we gave that sum's delta function a Gaussian's standard deviation of 1.3 meV, which is four spacings of the lower half of the modes. The modes have Bose–Einstein statistics, and the structure is frozen at every temperature. Anharmonicity, the long free paths of sound waves, any electrons' heat and a film's interfaces are left out.", "known_error": "It usually reads low, and it failed its check on films. For about 55 bulk oxide glasses at room temperature, it gave a median 0.8 of the measured value, and 0.65 to 1.1 for eight in ten. About a quarter of those were measured as diffusivities, which we multiplied by our own heat capacities. For 19 oxide and nitride films the median was 0.8 too, but that range was 0.5 to 1.6, and it predicted the changes between one laboratory's films no better than assuming none. In–Zn and In–Ga–Zn oxides read 0.45 to 0.75, and no oxide of Hf or Zr could be checked. Other temperatures are nearly unchecked, and the cold values can be much lower still, as Si₃N₄'s was at 100 K.", "at_300_k_w_per_m_k": 1.1, "along_x_y_and_z_at_300_k_w_per_m_k": [1.14, 1.12, 1.05], "by_temperature_w_per_m_k": {"100 K": 0.482, "150 K": 0.711, "200 K": 0.884, "250 K": 1.01, "300 K": 1.1, "400 K": 1.23, "500 K": 1.3, "600 K": 1.34}}, "dielectric_response": {"method": "Perturbation theory in r²SCAN+rVV10 by our DFT code, on a shifted 2×2×2 mesh, with the ions' part from the harmonic modes at Γ. One soft mode can dominate that part in a cell.", "known_error": "These weren't themselves checked against measurements. In 356 oxide cells both constants were a median 2% above those of a method in VASP, whose static constant erred by about 25% against measured oxides. That one was 1.6 to 1.8 times too high for five of nine films with much La or Zr, and only 0.4 to 0.6 of the four highest measured constants, those of Nb₂O₅, SrTa₂O₆, LaLuO₃ and a bismuth borate.", "electronic_dielectric_constant": 3.08, "static_dielectric_constant": 11.4, "mean_born_charges_e": {"Al": 2.73, "O": -1.95, "Sr": 2.52, "Zr": 4.4}}, "run_times": ["r²SCAN+rVV10 relaxation, perturbation theory with a field and Allen–Feldman sums in our DFT code (102 atoms): 387 s on 16 vCPUs (AMD EPYC)."]}